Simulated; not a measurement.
{"formula": "Y2NiCoO6", "space_group": "R-3", "property": "effective masses", "method": {"name": "r²SCAN+U without spin–orbit coupling or phonons, as the bare bands' conductivity masses, averaged over each edge's carriers at 300 K", "program": "The DFT code and BoltzTraP2 26.3.1", "known_error": "We have no test on magnets, whose masses depend strongly on the functional and the U."}, "notes": ["A carrier's mass is the harmonic mean over directions.", "The distance to the next band is the least at one k-point, among the states within 0.1 eV of the edge.", "A density-of-states mass is that of one band with both spins which would hold as many carriers.", "The moments are held in their order, which a real crystal may have lost at 300 K. Another order, even of nearly the same energy, can halve or double a heavy mass.", "These masses can depend strongly on the U, and with the same U two codes differed by a quarter in one of our tests. Real carriers in such a crystal may hop as small polarons, which are left out.", "Coordinates of k are in the reciprocal axes of the conventional cell.", "The remaining notes are on the crystal's structure and ground state.", "In our tests on oxides, the gap in r²SCAN with a U missed measured ones by 0.5 eV on average, and was about as often too wide as too narrow.", "r²SCAN+U can choose the wrong magnetic order, or give one to a crystal that really has none."], "caution": "Some of these results are doubtful; see the notes after them.", "values": {"electron_mass_mₑ": 1.3, "electron_masses_by_direction_mₑ": {"in the ab plane": 1.8, "along c": 0.91}, "electron_density_of_states_mass_mₑ": 3.2, "effective_density_of_conduction_states_at_300_K_per_cm3": 1.5e+20, "conduction_bottom_at": "near k = (0.01, 0.33, 0.86)", "distance_to_the_next_conduction_band_of_its_spin_eV": 0.51, "distance_to_the_conduction_bottom_of_the_other_spin_eV": 0.47, "hole_mass_mₑ": 0.77, "hole_masses_by_direction_mₑ": {"in the ab plane": 0.68, "along c": 1.0}, "hole_density_of_states_mass_mₑ": 1.6, "effective_density_of_valence_states_at_300_K_per_cm3": 5.3e+19, "valence_top_at": "zone-boundary point k = (0.5, 0, 0.5)", "distance_to_the_next_valence_band_of_its_spin_eV": 0.16, "distance_to_the_valence_top_of_the_other_spin_eV": 0.74}, "structure": {"cell": {"a": 5.409, "c": 12.546}, "sites": [["Y", "6c", 0, 0, 0.2544], ["Ni", "3a", 0, 0, 0], ["Co", "3b", 0, 0, 0.5], ["O", "18f", 0.0165, 0.4194, 0.2505]], "relaxed_in": "r²SCAN+U (U = 2.4 eV on Ni and 2.3 eV on Co)", "starting_structure": "a guess, made by putting other elements into another crystal's structure, and relaxing or resizing it with learned potentials"}, "ground_state": {"method": "r²SCAN+U", "program": "dft", "energy_above_hull_meV_per_atom": 49, "magnetic_order": "ferromagnetic"}, "notes_on_the_results": {"notes": ["The gap of these bands, 0.94 eV, is well under HSE06's, 1.77, but HSE06 can overstate the gaps of such compounds, so either may be the nearer.", "The remaining notes are on the crystal's structure and ground state.", "The crystal lies 49 meV per atom above another structure of this formula, one built by analogy with a form of Sm₂NiCoO₆, in space group P2_1/c."]}, "run_times": {"this_property": ["r²SCAN+U single point with band energies, 6 runs (10 atoms, 8×8×8 k-mesh, spin-polarised): from 10 s (bands at 90 k-points) to 22 s (bands at 320 k-points) on 16 vCPUs (AMD EPYC), summing to 91 s.", "BoltzTraP2, band interpolation and Boltzmann transport (10 atoms, 5 bands, 603 irreducible k-points): 11 s on 4 vCPUs (AMD EPYC).", "Together these used 25 vCPU-minutes."]}}